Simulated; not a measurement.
{"formula": "La7Y2", "space_group": "P-31m", "property": "orbital make-up of the electronic states", "method": {"name": "r²SCAN, with Löwdin's projections of the states", "program": "our DFT code", "known_error": "In our tests on 61 crystals, our DFT code and VASP agreed within 0.05 eV on a centre and 1 point on a share nine times in ten, but another choice of orbitals often changes a share by 10 to 60% of itself, and typically moves a centre by 0.1 eV, or by 0.3 for an early metal's d and 0.7 for a metal's p."}, "notes": ["Our DFT code projects the states on free atoms' orbitals, made orthogonal by Löwdin's method, and our own script averages over energy, so counts and shares are approximate.", "The remaining notes are on the crystal's structure and ground state.", "r²SCAN can give a metal moments that are too large, or that the real one lacks, and can choose the wrong order."], "caution": "Some of these results are doubtful; see the notes after them.", "values": {"filled_shells": null, "shares_at_the_fermi_level_percent": null}, "structure": {"cell": {"a": 6.532, "c": 9.135}, "sites": [["La", "1a", 0, 0, 0], ["La", "6k", 0.3346, 0, 0.3325], ["Y", "2c", "1/3", "2/3", 0]], "relaxed_in": "r²SCAN", "starting_structure": "a calculated one from the Alexandria database"}, "ground_state": {"method": "r²SCAN", "program": "our DFT code", "energy_above_hull_meV_per_atom": 17, "magnetic_order": "ferromagnetic"}, "notes_on_the_results": {"notes": ["A run for this analysis departs from the ground state's: a moment differs by 0.84 μB. So one of the two isn't converged, or they are in different states. For that reason its figures, which follow, don't count as the crystal's values. Filled states per atom, of the shells that this analysis covers, with their centre, and in brackets their mean energies around the 10% and the 90% mark: La 5d, 2.3 electrons at −0.84 eV (−1.66 to −0.15); La 4f, 0.1 electrons at −0.49 eV (−1.21 to −0.06); Y 4d, 1.8 electrons at −0.71 eV (−1.58 to −0.11). Energies are from the Fermi level, and states are counted down to −12 eV, or −17 for La 5d and Y 4d. A shell may have gaps between its marks, and a little weight in a distant band can pull either one far out. The d shells of La and Y are wide enough to take in part of their neighbours' states, so their counts can be too high. The f shell of La is empty in the free atom, so what is counted in it is mixed in from other states, and depends much on the projection.", "A run for this analysis departs from the ground state's: a moment differs by 0.84 μB. So one of the two isn't converged, or they are in different states. For that reason its figures, which follow, don't count as the crystal's values. States at the Fermi level, per eV and per atom of each element: La 5d 0.971, La 4f 0.104 and Y 4d 1.037. So the states there are 65% La 5d, 7% La 4f, 20% Y 4d and 8% in other orbitals. The d shells of La and Y are wide enough to take in part of their neighbours' states, so their shares can be too high. The f shell of La is empty in the free atom, so its share depends much on the projection. All the states, of both spins, per eV and atom: 1.163 at the Fermi level. Below it they average 1.772 over 0.3 eV and 1.558 over 1.5 eV, and above it 1.536 and 1.689. Within 1.5 eV of the Fermi level, and averaged over about 0.1 eV, that density is highest (2.13) at +1.00 eV. It is lowest (1.16) at the Fermi level."]}, "run_times": {"this_property": ["Our DFT code, r²SCAN single point with density of states, 4 runs (9 atoms, 1,152-point k-mesh for the density of states, spin-polarised): from 74 s (196 k-points) to 2.6 min (600 k-points) on 16 vCPUs (AMD EPYC), summing to 7.4 min."]}}